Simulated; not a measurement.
{"formula": "LiAsF6", "space_group": "R-3", "property": "point defect", "of": {"defect": "Ge on As's site"}, "method": {"name": "HSE06 supercell at one k-point, with the atoms held where r²SCAN left them after a search in PBEsol, and corrected for its size", "program": "VASP 6.6.1, with our DFT code for the band gap and the permittivities, and pydefect 0.10.1 for the correction", "known_error": "Only two deep acceptors' levels were checked, which were 0.06 and 0.13 eV deeper than measured; it binds localised holes less deeply than our study in r²SCAN, by up to 2 eV in the widest gaps."}, "notes": ["Charges from +3 to −1 were calculated, in a supercell of 64 atoms whose images lie 9.9 Å apart. There, at one mean-value k-point, away from Γ, VASP relaxed 18 defect structures with PBEsol, and then, with r²SCAN, the best at each charge that the defect held. A relaxation stops, often at its first step in the second functional, once it is predicted to gain under 4 meV more in the first or 8 meV in the second, and that gain is counted. One that runs out of steps may have up to 50 meV left. The size correction (after Kumagai and Oba) uses a static permittivity of 4.9 to 5.4 by axis.", "No charge more negative than −1 was calculated, so any level at which this Ge takes electrons into its own s shell is missing. Only the nearest neighbours are listed, so longer bonds may be left out.", "The remaining notes are on the crystal's structure and ground state.", "The gap of a halide in r²SCAN is typically 25 to 35% too narrow, by our tests."], "caution": "Some of these results are doubtful; see the notes after them.", "structure": {"cell": {"a": 4.943, "c": 13.069}, "sites": [["Li", "3a", 0, 0, 0], ["As", "3b", 0, 0, 0.5], ["F", "18f", 0.0289, 0.4009, 0.2435]], "relaxed_in": "r²SCAN", "starting_structure": "a calculated one from the Materials Project"}, "values": {"host_band_gap_eV": 8.38, "stable_charges": [0, -1], "further_charges_may_be_stable": true, "transition_levels": [{"charges": "0/-1", "above_valence_band_eV": 1.97, "below_conduction_band_eV": 6.41}]}, "ground_state": {"method": "r²SCAN", "program": "our DFT code", "energy_above_hull_meV_per_atom": 0, "magnetic_order": "none"}, "repeats": [{"of": "the study of a defect in HSE06", "report": ["Our DFT code repeated one HSE06 run for each charge that counts, on the structure that was picked from VASP's runs, with its own PAW files. Counting from the valence-band top, it has (0/−1) at 2.00 eV (1.97 eV). VASP's values are in brackets. The gap, the step from the supercell's k-point to the true valence-band top and the permittivity weren't repeated. Our DFT code's orbitals weren't examined, so VASP's runs decide which states count.", "VASP finds no donor level, and the states that our DFT code repeated give none."], "run_times": {"this_calculation": ["Our DFT code, HSE06 single point, 3 runs (64 atoms, 1 k-point): from 44 s (charged cell) to 2.6 min (spin-polarised) on 16 vCPUs, summing to 4.5 min.", "pydefect, finite-size charge corrections: 2 s on 4 vCPUs (AMD EPYC).", "Our DFT code, r²SCAN single point with band energies (8 atoms, 6×6×6 k-mesh, bands at 26 k-points): 11 s on 4 vCPUs (Intel Xeon).", "Together these used 73 vCPU-minutes."]}}], "notes_on_the_results": {"notes": ["VASP then ran HSE06 on two of the defect's structures and on the perfect cell, with the atoms held. Those are the states that were stable in r²SCAN or might become so, and the hybrid hasn't tested any other charge. The valence-band top is the perfect cell's highest level, moved by r²SCAN's step from its k-point to the true top, and the gap of 8.4 eV is HSE06's by our DFT code.", "As the Fermi level rises through the gap, the defect's charge goes from 0 to −1. (0/−1) lies 1.97 eV above the valence-band top and 6.41 eV below the conduction-band bottom. No positive state was found to be stable in the gap (but no starting structure put a second hole into the first one's distortion).", "Counting from the valence-band top, the study from r²SCAN's energies, in the same gap, has (0/−1) at 3.94 eV. That study's energy at a charge of 0 isn't plain r²SCAN's, whose self-interaction tends to spread a carrier. The trapped hole's energy is taken from its orbital, as calculated in the same structure without that carrier.", "At a charge of −1, it has 6 F at 1.81 Å, where As had 6 F at 1.74 Å. At a charge of 0, with one unpaired electron and 87% of the atoms' spin on one F, it has 5 F at 1.74 to 1.78 Å, where As had 6 F at 1.74 Å (of which 1 F is now 2.23 Å away), and lies 0.3 Å off the site.", "With self-interaction taken out, the study in r²SCAN traps a hole 3.94 eV from the valence-band top, at a charge of 0. Methods can differ by half an eV or more on such a carrier, even on one structure.", "HSE06 often makes so wide a gap too narrow, by a few tenths of an eV or, in the widest, by over 2 eV, so levels may lie further from one edge or both than is given, and one just inside the true gap may be missed."]}, "run_times": {"this_property": ["Our DFT code, r²SCAN single point (8 atoms, 100 k-points): 5 s on 4 vCPUs (Intel Xeon).", "Our DFT code, HSE06 single point with band energies (8 atoms, 4×4×4 k-mesh, bands at 2 k-points): 12 s on 16 vCPUs (Intel Xeon).", "Our DFT code, r²SCAN single point with band energies (8 atoms, 6×6×6 k-mesh, bands at 4 k-points): 7 s on 4 vCPUs (Intel Xeon).", "Our DFT code, r²SCAN DFPT Γ-point phonons, permittivity and Born charges with their ground state (8 atoms, 100 k-points, further k-points of its own for the field's response): 9 s on 16 vCPUs (AMD EPYC).", "pydefect, finite-size charge corrections, 28 runs: 2 to 3 s each on 4 vCPUs (AMD EPYC), summing to 65 s.", "Its runs, timed or not, include those on the perfect crystal, and the semilocal search for the defect's structures."]}}